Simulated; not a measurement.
{"formula": "TiGeO4", "space_group": "P2_1/c", "property": "Bader charges", "method": {"name": "r²SCAN, with Bader's analysis of the density", "program": "our DFT code", "known_error": "In our tests on over 100 crystals, our DFT code's and VASP's mean charges of an element differed by 0.01 e in the median, and by about 0.3 e at most, in perchlorates, where our DFT code's match a calculation with all the electrons."}, "notes": ["A Bader charge is not an oxidation state: in a salt it's usually smaller, and in an alloy it also counts how the atoms share the space.", "Our own script averages the atoms' charges, and gives any maximum of the density on a bond between two like atoms of a non-metal or metalloid to those atoms.", "The remaining notes are on the crystal's structure and ground state.", "The gap in r²SCAN is typically 20 to 30% too narrow, by our tests."], "values": {"mean_charges_e": {"Ti": 2.4, "Ge": 2.58, "O": -1.25}, "mean_basin_volumes_Å3": {"Ti": 6.8, "Ge": 6.1, "O": 11.6}}, "structure": {"cell": {"a": 5.373, "b": 4.492, "c": 5.347, "beta": 113.47}, "sites": [["Ti", "2a", 0, 0, 0], ["Ge", "2d", 0.5, 0, 0.5], ["O", "4e", 0.1603, 0.1864, 0.3554], ["O", "4e", 0.3534, 0.7023, 0.6571]], "relaxed_in": "r²SCAN", "starting_structure": "a calculated one from the Alexandria database"}, "ground_state": {"method": "r²SCAN", "program": "our DFT code", "energy_above_hull_meV_per_atom": 46, "magnetic_order": "none"}, "run_times": {"this_property": ["Our DFT code, r²SCAN single point with Bader charges (12 atoms, 350 k-points): 24 s on 4 vCPUs (AMD EPYC)."]}}